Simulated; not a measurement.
{"formula": "C5H12CdCl3N", "space_group": "Cc", "property": "spontaneous polarisation and its reversal", "method": {"name": "r²SCAN+rVV10, by the Berry phase along a path from a relaxed non-polar structure, at 0 K", "program": "The DFT code, with our own scripts for that structure, the path, the branch and the barrier", "known_error": "No measurement tests this route's polarisation, but those of 22 ferroelectric phases were typically 28% from the measured ones in our tests."}, "notes": ["The polarisation by this route is the change from the reference, a non-polar structure halfway to the reversed crystal, on the one branch that the Berry phase follows over 8 points of a path from there to the crystal, which are interpolated and not relaxed. It is the charge that this route carries, and one that moves other atoms, or turns whole molecules, can give another size or the opposite sign.", "Protons move on this route. One that turns whole molecules or groups right over isn't tried, and may be far easier, with a polarisation of another size or the opposite sign.", "The components add as vectors along the cell's oblique axes, and so aren't projections.", "The reference was relaxed with its symmetry held, and is given with its own axes, origin and order of sites.", "References were sought only in the crystal's primitive cell. An antipolar order that needs a larger cell wasn't tried, and could lie far lower, even below the crystal.", "The remaining notes are on the crystal's structure and ground state.", "The gap in r²SCAN+rVV10 is typically 20 to 30% too narrow, by our tests."], "caution": "Some of these results are doubtful; see the notes after them.", "structure": {"cell": {"a": 7.342, "b": 18.933, "c": 6.63, "beta": 94.51}, "sites": [["N", "4a", 0, 0.0873, 0.0084], ["H", "4a", 0.0281, 0.2566, 0.4326], ["H", "4a", 0.0224, 0.0749, 0.8616], ["H", "4a", 0.1267, 0.0885, 0.0869], ["H", "4a", 0.1496, 0.1931, 0.8883], ["H", "4a", 0.172, 0.1933, 0.3306], ["H", "4a", 0.1912, 0.2957, 0.0993], ["H", "4a", 0.2576, 0.2939, 0.746], ["H", "4a", 0.273, 0.3501, 0.4343], ["H", "4a", 0.3742, 0.3696, 0.8378], ["H", "4a", 0.4239, 0.453, 0.5634], ["H", "4a", 0.4531, 0.2599, 0.2988], ["H", "4a", 0.4552, 0.1899, 0.5999], ["Cd", "4a", 0.4639, -0.0003, 0.3587], ["C", "4a", 0.0218, 0.2159, 0.9333], ["C", "4a", 0.0478, 0.2248, 0.2987], ["C", "4a", 0.0603, 0.269, 0.1072], ["C", "4a", 0.3848, 0.3234, 0.7407], ["C", "4a", 0.4045, 0.3428, 0.5196], ["Cl", "4a", 0.2197, 0.4564, 0.1298], ["Cl", "4a", 0.2238, 0.0587, 0.5888], ["Cl", "4a", 0.4414, 0.1079, 0.1099]], "relaxed_in": "r²SCAN+rVV10", "starting_structure": "a measured one from the Crystallography Open Database"}, "values": {"spontaneous_polarisation_μC_per_cm2": null, "switching_barrier_upper_bound_meV_per_atom": 579, "polar_well_depth_upper_bound_meV_per_atom": null, "ideal_switching_field_upper_bound_MV_per_cm": null, "polarisation_by_this_route_μC_per_cm2": 5.4, "its_components_along_the_axes_μC_per_cm2": {"a": 2.3, "c": -4.7}, "quanta_between_branches_μC_per_cm2": {"a": 25.6, "c": 23.1}, "shifts_along_the_polarisation_Å": {"N": 0.75, "H1": -0.23, "H2": 0.45, "H3": 0.34, "H4": -0.03, "H5": -0.83, "H6": 0.45, "H7": 0.48, "H8": 0.63, "H9": -0.44, "H10": 0.54, "H11": 0.37, "H12": 0.49, "Cd": 0.01, "C1": 0.15, "C2": 0.31, "C3": 0.38, "C4": -0.64, "C5": -0.1, "Cl1": -0.08, "Cl2": 0.15, "Cl3": -0.08}, "reference_band_gap_eV": 0.22, "reference_energy_above_the_crystal_meV_per_atom": 310, "reference_structure": {"space_group": "C2/c", "cell": {"a": 7.635, "b": 19.72, "c": 6.506, "beta": 90.42}, "sites": [["N", "4e", 0, 0.4473, 0.25], ["H", "8f", 0.0183, 0.3744, 0.0294], ["H", "8f", 0.1001, 0.2502, 0.944], ["H", "8f", 0.1153, 0.1864, 0.2549], ["H", "8f", 0.1228, 0.2677, 0.5169], ["H", "8f", 0.1282, 0.4612, 0.2384], ["H", "8f", 0.1914, 0.3413, 0.1792], ["Cd", "4a", 0, 0, 0], ["C", "4e", 0, 0.2192, 0.25], ["C", "8f", 0.0048, 0.2655, 0.0596], ["C", "8f", 0.0517, 0.3363, 0.1463], ["Cl", "4e", 0, 0.8981, 0.25], ["Cl", "8f", 0.2381, 0.0544, 0.2547]]}}, "ground_state": {"method": "r²SCAN+rVV10", "program": "dft", "energy_above_hull_meV_per_atom": 54, "magnetic_order": "none"}, "notes_on_the_results": {"notes": ["The polarisation is given as this route's and not as the crystal's, since the route breaks covalent bonds of N, and so doesn't show that a field could reverse the crystal.", "The shifts of the crystal's sites run from the reference to the crystal, and are measured from the mean of the Cl atoms. The largest shift in any direction is 1.19 Å, of H.", "The path has a hump, 48% of the way from the crystal to the reference. It may be far smaller or absent on a better path, and another route could be easier. Without the hump, the barrier would be the reference's own height.", "No switching field is given, since the polarisation, as interpolated over 4 even steps, grows only slowly along part of the path, or falls there.", "The path has a gap at every point that was calculated.", "The reference lies so high that it says little of how firmly the crystal is polar, and no depth is given for the polar well.", "The remaining notes are on the crystal's structure and ground state.", "Its volume ends 7% smaller than in the measured structure from which it began. The calculation leaves out thermal and zero-point expansion.", "Learned potentials relaxed some other structures of this formula and put them higher, and DFT didn't calculate them, so one may still be lower."]}, "run_times": {"this_property": ["r²SCAN+rVV10 relaxation, 6 runs (44 atoms): from 9 s (40 k-points, 2 steps) to 49 s (24 k-points, 19 steps) on 16 vCPUs (AMD EPYC), summing to 2.0 min.", "r²SCAN+rVV10 relaxation, unconverged (44 atoms, 24 k-points, 30 steps): 89 s on 16 vCPUs (AMD EPYC).", "r²SCAN+rVV10 single point with band energies, 2 runs (44 atoms, 48 k-points): 13 s (bands at 102 k-points) and 16 s (bands at 42 k-points) on 16 vCPUs (AMD EPYC).", "r²SCAN+rVV10 single point with Berry-phase polarisation, 8 runs (44 atoms, 80 k-points): 14 to 22 s each on 16 vCPUs (AMD EPYC), summing to 2.6 min.", "Together these used 1.8 vCPU-hours."]}}